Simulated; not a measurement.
{"formula": "Ca4LuO(BO3)3", "space_group": "Cm", "property": "second-order optical susceptibility", "method": {"name": "r²SCAN perturbation theory to third order, for the electrons at low frequency with the ions held", "program": "The DFT code, with our own scripts for the figures over directions", "known_error": "In our tests on 17 crystals with gaps over 1.5 eV in r²SCAN, a main entry was typically 15% from the one measured with infrared light and at worst 3 times it, in NaNO₂, and small entries were far rougher."}, "notes": ["The response has local fields but no excitons, and keeps r²SCAN's own gap, which is about 5.1 eV on its k-mesh, though a mesh can miss the band edges.", "d is half of χ⁽²⁾, in Voigt's notation with x along a, y along b and z normal to both. Symmetry, and Kleinman's at low frequency, gives the entries that aren't listed, and all change sign in the inverted crystal.", "A powder's d is Kurtz and Perry's root mean square over orientations, which ignores phase matching. The largest d is a size, without its sign.", "Miller's ratio is the powder's d over the cube of the mean linear susceptibility.", "The remaining notes are on the crystal's structure and ground state.", "The gap in r²SCAN is typically 20 to 30% too narrow, by our tests."], "structure": {"cell": {"a": 8.043, "b": 15.949, "c": 3.487, "beta": 101.05}, "sites": [["Ca", "4b", 0, 0.1116, 0], ["Ca", "4b", 0.1177, 0.3172, 0.3208], ["Lu", "2a", 0.3632, 0, 0.6772], ["B", "2a", 0.7293, 0, 0.3715], ["B", "4b", 0.306, 0.1935, 0.752], ["O", "2a", 0.1943, 0, 0.1], ["O", "2a", 0.5545, 0, 0.2754], ["O", "4b", 0.146, 0.1745, 0.5559], ["O", "4b", 0.3158, 0.4253, 0.4194], ["O", "4b", 0.3318, 0.2677, 0.9531], ["O", "4b", 0.4395, 0.1386, 0.7441]], "relaxed_in": "r²SCAN", "starting_structure": "a calculated one from the Open Quantum Materials Database"}, "values": {"powder_d_pm_per_V": 1.42, "largest_d_with_pump_and_harmonic_polarised_alike_pm_per_V": 2.12, "light_polarised_for_that_d": "at θ = 77° from z and φ = 62° from x", "d_pm_per_V": {"d12": 1.77, "d32": 1.09, "d11": -0.78, "d13": -0.76, "d31": -0.64, "d33": -0.56}, "refractive_indices_for_light_polarised": {"at θ = 27° from z and φ = 180° from x": 1.72, "along b": 1.752, "at θ = 63° from z and φ = 0° from x": 1.758}, "miller_ratio_pm_per_V": 0.167}, "ground_state": {"method": "r²SCAN", "program": "dft", "energy_above_hull_meV_per_atom": 7, "magnetic_order": "none"}, "run_times": {"this_property": ["r²SCAN DFPT Raman tensors and χ⁽²⁾ with their ground state (18 atoms, 20 k-points, 54-point k-mesh for the density and further k-points of its own for the field's response): 2.9 min on 16 vCPUs (Intel Xeon)."]}}